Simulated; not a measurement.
{"formula": "Sr2LaIr", "space_group": "Amm2", "property": "Mössbauer parameters", "of": {"nucleus": "193Ir"}, "method": {"name": "r²SCAN+rVV10", "program": "dft", "known_error": "These runs use's own PAW data, which differ from the ground state's."}, "notes": ["Spin–orbit coupling is left out, which can move the gradients at and beside Ir. In our tests it moved some heavy elements' by next to nothing, and Bi's in Bi₂Se₃ by over half."], "structure": {"cell": {"a": 3.905, "b": 4.282, "c": 17.854}, "sites": [["Sr", "2a", 0, 0, 0], ["Sr", "2b", 0.5, 0, 0.3171], ["La", "2a", 0, 0, 0.6649], ["Ir", "2b", 0.5, 0, 0.1436]], "relaxed_in": "r²SCAN+rVV10", "starting_structure": "a calculated one from the Alexandria database"}, "values": {"sites": {"Ir": {"isomer_shift_mm_per_s": 2.97, "quadrupole_splitting_mm_per_s": -2.03, "Vzz_1e21_V_per_m2": -12.9, "asymmetry": 0.33, "Vzz_axis": "along c (towards a neighbouring Sr)"}}}, "ground_state": {"method": "r²SCAN+rVV10", "program": "dft", "energy_above_hull_meV_per_atom": 85, "magnetic_order": "none", "kind_of_order_is_decided_in_this_method": false}, "notes_on_the_results": {"notes": ["The parameters are for atoms at rest. Velocities are for the γ ray of 73 keV. The splitting has the sign of eQVzz, for the ground level's tabulated quadrupole moment Q of +751 mb (Stone, IAEA, INDC(NDS)-0833, 2021).", "By Löwdin's projections in the DFT code, Ir's d orbitals hold 8.22 electrons, and dxy + dx²−y² − (dxz + dyz)/2 − dz² is −0.04, with z along the axis of Vzz. These counts move charge from anions to cations, so they compare only between sites with like neighbours, and to about 0.03 electron. A positive imbalance makes Vzz more positive, but uneven p orbitals, which aren't counted, often outweigh it.", "The isomer shift is against Ir metal, from the density at the nucleus by a straight line that is fitted to the measured shifts of 7 sites. So few sites make the known error itself unsure, and five of them are complex ions, which we calculated in salts of our own choice."]}, "run_times": {"this_property": ["r²SCAN+rVV10 single point with electric field gradients (4 atoms, 7,040 k-points): 2.0 min on 16 vCPUs (Intel Xeon).", "r²SCAN+rVV10 single point with electric field gradients on a coarser k-mesh as a check (4 atoms, 2,816 k-points): 1.8 min on 4 vCPUs (Intel Xeon).", "r²SCAN+rVV10 single point (4 atoms, 1,512 k-points): 19 s on 16 vCPUs (AMD EPYC).", "Together these used 45 vCPU-minutes."]}}